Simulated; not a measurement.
{"formula": "Tl2SmErSe4", "space_group": "P2/m", "property": "electric field gradients and quadrupole couplings", "method": {"name": "r²SCAN+rVV10", "program": "our DFT code", "known_error": "In our tests on 74 crystals, 83 quadrupole couplings of various elements lay typically 10% from the measured ones, and within 25% four times in five, though small ones can be far off."}, "notes": ["The gradients are for atoms at rest. Vzz is the tensor's principal value of largest size. A site's number counts its element's sites in the structure's order.", "Spin–orbit coupling is left out, which can move the gradients at and beside Tl. In our tests it moved some heavy elements' by next to nothing, and Bi's in Bi₂Se₃ by over half.", "We haven't compared a gradient at Tl1 and Tl2 with measurement, so the known error doesn't cover it.", "The remaining notes are on the crystal's structure and ground state.", "Sm and Er are calculated as trivalent, with their 4f electrons held in the core, so those moments and levels are left out. Their PAW files are pslibrary's, regenerated with an added f projector that was set by agreement with VASP.", "Sm's empty 4f level may really lie below the conduction band, and narrow the gap.", "The gap in r²SCAN+rVV10 is typically 20 to 30% too narrow, by our tests.", "The ground state's values with spin–orbit coupling are our DFT code's without it, plus the changes that VASP finds in r²SCAN, since our DFT code can't add it with our PAW files that hold 4f electrons in the core."], "caution": "Some of these results are doubtful; see the notes after them.", "structure": {"cell": {"a": 7.199, "b": 4.154, "c": 8.054, "beta": 107.31}, "sites": [["Tl", "1a", 0, 0, 0], ["Tl", "1e", 0.5, 0.5, 0], ["Sm", "1f", 0, 0.5, 0.5], ["Er", "1g", 0.5, 0, 0.5], ["Se", "2m", 0.2431, 0, 0.7088], ["Se", "2n", 0.2716, 0.5, 0.2946]], "relaxed_in": "r²SCAN+rVV10", "starting_structure": "a calculated one from the Alexandria database"}, "values": {"sites": {"Tl1": {"Vzz_1e21_V_per_m2": -5.73, "asymmetry": 0.03}, "Tl2": {"Vzz_1e21_V_per_m2": -6.37, "asymmetry": 0.05}, "Sm": {"Vzz_1e21_V_per_m2": null}, "Er": {"Vzz_1e21_V_per_m2": null}, "Se1": {"Vzz_1e21_V_per_m2": 2.98, "asymmetry": 0.5, "Vzz_axis": "at 45° to its shortest bond (to Er)"}, "Se2": {"Vzz_1e21_V_per_m2": 2.3, "asymmetry": 0.8, "Vzz_axis": "at 52° to its shortest bond (to Er)"}}}, "ground_state": {"method": "r²SCAN+rVV10", "program": "our DFT code", "energy_above_hull_meV_per_atom": 3, "magnetic_order_without_4f_moments": "none"}, "notes_on_the_results": {"notes": ["In 10²¹ V/m², Vzz comes out as +2.28 (asymmetry 0.60) at Sm and +1.54 (asymmetry 0.32) at Er. That isn't given as a value, since the 4f electrons are frozen as a round shell, which leaves out their own gradient.", "By Löwdin's projections, Se1's p orbital along the axis of Vzz holds 1.54 electrons, and the two across it 1.57 each on average; Se2's p orbital along the axis of Vzz holds 1.54 electrons, and the two across it 1.58 each on average. These counts move charge from anions to cations, so they compare only between sites with like neighbours, and to about 0.03 electron. In our tests an imbalance of under 0.2 electron followed the gradient poorly.", "Where the asymmetry is near 1, Vzz's sign and axis say little."]}, "run_times": {"this_property": ["Our DFT code, r²SCAN+rVV10 single point with electric field gradients (8 atoms, 168 k-points): 16 s on 4 vCPUs (AMD EPYC).", "Our DFT code, r²SCAN+rVV10 single point (8 atoms, 168 k-points): 22 s on 4 vCPUs (AMD EPYC).", "Together these used 2.5 vCPU-minutes."]}}